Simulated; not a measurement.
{"material": "Ag(001) on B-ended Mo₂B(001) (CuAl₂ structure)", "family": "metal films on borides", "design": {"metal": "Ag(001)", "substrate": "Mo2B(001):B"}, "interface": "Ag(001) on B-ended Mo₂B(001) (CuAl₂ structure)", "metal_structure": "fcc", "model": "A clean film on a clean face, at 0 K. It is strained to a common cell with at least six of its atoms to a layer, and never to a smaller one or a multiple of that, even where the two lattices match, so it usually meets the face at many different sites. The work of adhesion is the work to part them, or twice the metal's surface energy if that is less. The contact angle follows from it by the Young–Dupré equation.", "method": "r²SCAN+rVV10 with PAW at 450 eV, in the DFT code. The learned potential PET-MAD searched for the face's reconstruction and the film's placing, and DFT relaxed the lowest that it found, with the ceramic's lower half held and the film's outer layers rigid. There is no dipole correction. The metal's surface energy is for the film's own strain, by r²SCAN+rVV10, with its own PAW datasets and a smooth cutoff centred on 420 eV. The crystal was strained in the plane as the film is, and its planes' spacing was relaxed. A slab of eight such planes, with one cell in the plane and so no room to reconstruct, was relaxed, and counted from that crystal. With no strain that method gives 1.26 J/m², against 1.29 at 450 eV in the DFT code. Each material's crystal, the ceramic's surface energy and an insulator's band edges were calculated once beforehand, and aren't among this design's timed runs. The crystals and edges are from the DFT code, and a surface energy whose method isn't given above is from the DFT code.", "check_against_measurements": {"summary": "The work of adhesion was compared with published wetting, mostly read at second hand (Samsonov 1973, Passerone 2006 and 2007, and others). Nearly all is of liquid drops, whose works were divided by 0.78, the median ratio of the liquids' measured tensions to the calculated surface energies. On 18 pairs, changes were 1.21 J/m² off, against 1.36 for predicting none. All 18 were calculated to wet fully, though 13 were measured at over 90°, perhaps on oxidised faces. Each value is then twice the metal's surface energy, whatever the substrate. With one disputed pair, Cu on TiB₂, the method is no better than predicting no change. The height is unchecked. Those pairs are all on TiB₂, ZrB₂ and HfB₂, so the other borides are unchecked, as are films of Sb, Bi and compounds.", "properties": {"work of adhesion": {"bar": "missed, with an error in a change of 1.21 J/m² where at most 0.45 was allowed, and 55% of signs right where 80% were needed", "least_change_taken_as_resolved": "1.3 J/m²"}}}, "warnings": ["This face's ending names its highest atoms, or an ionic crystal's highest cation, which needn't make up its whole outer plane."], "caution": "Some of these results are doubtful; see the notes after them.", "work_of_adhesion_J_per_m2": 2.35, "work_to_part_J_per_m2": 2.35, "work_to_part_before_sides_relax_J_per_m2": 2.55, "work_to_part_by_PET_MAD_J_per_m2": 1.9, "given_back_as_sides_relax_J_per_m2": {"film": 0.12, "ceramic": 0.08}, "contact_angle_degrees": 36, "metal_surface_energy_J_per_m2": 1.3, "ceramic_surface_energy_mean_of_both_faces_J_per_m2": 3.36, "first_layer_above_highest_ceramic_atom_angstrom": 1.69, "first_layer_to_nearest_ceramic_atom": {"Ag–Mo": {"least_angstrom": 2.75, "mean_angstrom": 2.84, "film_atoms": 14, "film_atoms_near_the_least": 14, "near_means_within_angstrom": 0.35}, "Ag–B": {"least_angstrom": 2.3, "mean_angstrom": 2.42, "film_atoms": 14, "film_atoms_near_the_least": 14, "near_means_within_angstrom": 0.35}}, "in_the_top_angstrom_of_a_cell_of_the_bare_face": "2 B and 4 Mo", "area_angstrom2": 122.3, "film_principal_strains": [0.0966, -0.0405], "angle_as_laid_between_film_shortest_in_plane_bond_and_face_shortest_repeat_degrees": 0.0, "k_mesh": [5, 1, 1], "crystals": ["Mo₂B is indexed in I4/mcm, with a = 5.530 Å, c = 4.740 Å, as DFT relaxed it. It started from the Crystallography Open Database's entry 1511240, which PET-MAD relaxed first."], "structure_relaxed_by_PET_MAD": {"cell_angstrom": [[5.53, 0.0, 0.0], [0.0, 22.12, 0.0], [0.0, 0.0, 26.742]], "elements": ["Mo", "Mo", "Mo", "Mo", "Mo", "Mo", "Mo", "Mo", "Mo", "Mo", "Mo", "Mo", "Mo", "Mo", "Mo", "Mo", "B", "B", "B", "B", "B", "B", "B", "B", "Mo", "Mo", "Mo", "Mo", "Mo", "Mo", "Mo", "Mo", "Mo", "Mo", "Mo", "Mo", "Mo", "Mo", "Mo", "Mo", "B", "B", "B", "B", "B", "B", "B", "B", "Mo", "Mo", "Mo", "Mo", "Mo", "Mo", "Mo", "Mo", "Mo", "Mo", "Mo", "Mo", "Mo", "Mo", "Mo", "Mo", "B", "B", "B", "B", "B", "B", "B", "B", "Mo", "Mo", "Mo", "Mo", "Mo", "Mo", "Mo", "Mo", "Mo", "Mo", "Mo", "Mo", "Mo", "Mo", "Mo", "Mo", "B", "B", "B", "B", "B", "B", "B", "B", "Ag", "Ag", "Ag", "Ag", "Ag", "Ag", "Ag", "Ag", "Ag", "Ag", "Ag", "Ag", "Ag", "Ag", "Ag", "Ag", "Ag", "Ag", "Ag", "Ag", "Ag", "Ag", "Ag", "Ag", "Ag", "Ag", "Ag", "Ag", "Ag", "Ag", "Ag", "Ag", "Ag", "Ag", "Ag", "Ag", "Ag", "Ag", "Ag", "Ag", "Ag", "Ag", "Ag", "Ag", "Ag", "Ag", "Ag", "Ag", "Ag", "Ag", "Ag", "Ag", "Ag", "Ag", "Ag", "Ag"], "positions_angstrom": [[3.636, 0.998, 5.507], [3.636, 6.528, 5.507], [3.636, 12.058, 5.507], [3.636, 17.588, 5.507], [0.992, 1.898, 5.504], [0.992, 7.428, 5.504], [0.992, 12.958, 5.504], [0.992, 18.488, 5.504], [1.894, 4.54, 5.502], [1.894, 10.07, 5.502], [1.894, 15.6, 5.502], [1.894, 21.13, 5.502], [4.539, 3.633, 5.5], [4.539, 9.163, 5.5], [4.539, 14.693, 5.5], [4.539, 20.223, 5.5], [2.765, 2.768, 6.698], [2.765, 8.298, 6.698], [2.765, 13.829, 6.698], [2.765, 19.359, 6.698], [5.53, 22.119, 6.406], [5.53, 5.529, 6.406], [5.53, 11.059, 6.406], [5.53, 16.589, 6.406], [0.936, 3.733, 7.783], [0.936, 9.263, 7.783], [0.936, 14.793, 7.783], [0.936, 20.323, 7.783], [3.732, 4.594, 7.783], [3.732, 10.124, 7.783], [3.732, 15.654, 7.783], [3.732, 21.184, 7.783], [4.595, 1.799, 7.784], [4.595, 7.329, 7.784], [4.595, 12.859, 7.784], [4.595, 18.389, 7.784], [1.799, 0.935, 7.784], [1.799, 6.465, 7.784], [1.799, 11.995, 7.784], [1.799, 17.525, 7.784], [2.765, 2.765, 8.983], [2.765, 8.295, 8.983], [2.765, 13.825, 8.983], [2.765, 19.355, 8.983], [0.0, 0.0, 8.982], [0.0, 5.53, 8.982], [0.0, 11.06, 8.982], [0.0, 16.59, 8.982], [3.703, 0.936, 10.19], [3.706, 6.477, 10.216], [3.704, 12.014, 10.2], [3.709, 17.537, 10.196], [0.945, 1.816, 10.2], [0.946, 7.354, 10.219], [0.942, 12.893, 10.193], [0.949, 18.414, 10.198], [1.822, 4.579, 10.214], [1.823, 10.116, 10.209], [1.823, 15.652, 10.191], [1.82, 21.166, 10.195], [4.586, 3.703, 10.204], [4.583, 9.241, 10.213], [4.581, 14.774, 10.192], [4.584, 20.288, 10.19], [0.002, -0.023, 11.406], [0.001, 5.521, 11.422], [-0.005, 11.074, 11.412], [-0.004, 16.6, 11.413], [2.764, 2.746, 11.416], [2.768, 8.298, 11.434], [2.768, 13.845, 11.413], [2.764, 19.343, 11.424], [0.933, 3.689, 12.547], [0.922, 9.248, 12.545], [0.904, 14.744, 12.489], [0.928, 20.27, 12.534], [3.69, 4.574, 12.541], [3.698, 10.131, 12.553], [3.695, 15.673, 12.537], [3.674, 21.199, 12.495], [4.609, 1.818, 12.511], [4.6, 7.347, 12.562], [4.589, 12.9, 12.537], [4.617, 18.441, 12.524], [1.828, 0.918, 12.531], [1.835, 6.469, 12.559], [1.843, 12.001, 12.51], [1.853, 17.498, 12.519], [2.774, 2.735, 13.321], [2.762, 8.305, 13.321], [2.743, 13.836, 13.322], [2.774, 19.348, 13.351], [-0.02, -0.015, 13.324], [-0.003, 5.51, 13.319], [0.007, 11.085, 13.321], [0.009, 16.592, 13.348], [1.037, 18.337, 15.062], [1.816, 15.358, 15.027], [1.239, 11.477, 15.245], [1.386, 8.2, 15.182], [1.43, 5.142, 15.153], [1.194, 2.134, 15.103], [1.844, 21.318, 15.017], [3.798, 17.579, 15.065], [4.59, 14.604, 15.03], [3.99, 11.65, 15.121], [4.176, 8.635, 15.163], [4.171, 5.562, 15.192], [3.972, 2.239, 15.25], [4.598, 20.561, 15.03], [2.784, 19.537, 17.099], [2.794, 16.384, 17.333], [2.755, 13.321, 17.067], [2.731, 10.046, 17.195], [2.775, 6.873, 17.232], [2.726, 3.762, 17.231], [2.773, 0.583, 17.221], [0.015, 19.494, 17.334], [0.032, 16.37, 17.105], [0.011, 13.171, 17.204], [-0.034, 9.995, 17.234], [0.011, 6.889, 17.238], [-0.041, 3.712, 17.18], [-0.007, 0.444, 17.07], [1.383, 17.938, 19.204], [1.383, 14.778, 19.204], [1.383, 11.618, 19.204], [1.383, 8.458, 19.204], [1.383, 5.298, 19.204], [1.383, 2.138, 19.204], [1.383, 21.098, 19.204], [4.148, 17.938, 19.204], [4.148, 14.778, 19.204], [4.148, 11.618, 19.204], [4.148, 8.458, 19.204], [4.148, 5.298, 19.204], [4.148, 2.138, 19.204], [4.148, 21.098, 19.204], [2.765, 19.518, 21.242], [2.765, 16.358, 21.242], [2.765, 13.198, 21.242], [2.765, 10.038, 21.242], [2.765, 6.878, 21.242], [2.765, 3.718, 21.242], [2.765, 0.558, 21.242], [0.0, 19.518, 21.242], [0.0, 16.358, 21.242], [0.0, 13.198, 21.242], [0.0, 10.038, 21.242], [0.0, 6.878, 21.242], [0.0, 3.718, 21.242], [0.0, 0.558, 21.242]]}, "structure_relaxed_by_DFT": {"cell_angstrom": [[5.53, 0.0, 0.0], [0.0, 22.12, 0.0], [0.0, 0.0, 26.742]], "elements": ["Mo", "Mo", "Mo", "Mo", "Mo", "Mo", "Mo", "Mo", "Mo", "Mo", "Mo", "Mo", "Mo", "Mo", "Mo", "Mo", "B", "B", "B", "B", "B", "B", "B", "B", "Mo", "Mo", "Mo", "Mo", "Mo", "Mo", "Mo", "Mo", "Mo", "Mo", "Mo", "Mo", "Mo", "Mo", "Mo", "Mo", "B", "B", "B", "B", "B", "B", "B", "B", "Mo", "Mo", "Mo", "Mo", "Mo", "Mo", "Mo", "Mo", "Mo", "Mo", "Mo", "Mo", "Mo", "Mo", "Mo", "Mo", "B", "B", "B", "B", "B", "B", "B", "B", "Mo", "Mo", "Mo", "Mo", "Mo", "Mo", "Mo", "Mo", "Mo", "Mo", "Mo", "Mo", "Mo", "Mo", "Mo", "Mo", "B", "B", "B", "B", "B", "B", "B", "B", "Ag", "Ag", "Ag", "Ag", "Ag", "Ag", "Ag", "Ag", "Ag", "Ag", "Ag", "Ag", "Ag", "Ag", "Ag", "Ag", "Ag", "Ag", "Ag", "Ag", "Ag", "Ag", "Ag", "Ag", "Ag", "Ag", "Ag", "Ag", "Ag", "Ag", "Ag", "Ag", "Ag", "Ag", "Ag", "Ag", "Ag", "Ag", "Ag", "Ag", "Ag", "Ag", "Ag", "Ag", "Ag", "Ag", "Ag", "Ag", "Ag", "Ag", "Ag", "Ag", "Ag", "Ag", "Ag", "Ag"], "positions_angstrom": [[3.636, 0.998, 5.507], [3.636, 6.528, 5.507], [3.636, 12.058, 5.507], [3.636, 17.588, 5.507], [0.992, 1.898, 5.504], [0.992, 7.428, 5.504], [0.992, 12.958, 5.504], [0.992, 18.488, 5.504], [1.894, 4.54, 5.502], [1.894, 10.07, 5.502], [1.894, 15.6, 5.502], [1.894, 21.13, 5.502], [4.539, 3.633, 5.5], [4.539, 9.163, 5.5], [4.539, 14.693, 5.5], [4.539, 20.223, 5.5], [2.765, 2.768, 6.698], [2.765, 8.298, 6.698], [2.765, 13.829, 6.698], [2.765, 19.359, 6.698], [5.53, 22.119, 6.406], [5.53, 5.529, 6.406], [5.53, 11.059, 6.406], [5.53, 16.589, 6.406], [0.936, 3.733, 7.783], [0.936, 9.263, 7.783], [0.936, 14.793, 7.783], [0.936, 20.323, 7.783], [3.732, 4.594, 7.783], [3.732, 10.124, 7.783], [3.732, 15.654, 7.783], [3.732, 21.184, 7.783], [4.595, 1.799, 7.784], [4.595, 7.329, 7.784], [4.595, 12.859, 7.784], [4.595, 18.389, 7.784], [1.799, 0.935, 7.784], [1.799, 6.465, 7.784], [1.799, 11.995, 7.784], [1.799, 17.525, 7.784], [2.765, 2.765, 8.983], [2.765, 8.295, 8.983], [2.765, 13.825, 8.983], [2.765, 19.355, 8.983], [0.0, 0.0, 8.982], [0.0, 5.53, 8.982], [0.0, 11.06, 8.982], [0.0, 16.59, 8.982], [3.71, 0.938, 10.157], [3.707, 6.476, 10.177], [3.709, 12.011, 10.161], [3.713, 17.536, 10.162], [0.946, 1.816, 10.16], [0.943, 7.351, 10.176], [0.945, 12.888, 10.155], [0.951, 18.413, 10.16], [1.824, 4.581, 10.171], [1.825, 10.116, 10.168], [1.82, 15.654, 10.155], [1.821, 21.166, 10.157], [4.589, 3.705, 10.165], [4.588, 9.24, 10.171], [4.583, 14.776, 10.154], [4.582, 20.289, 10.154], [0.008, -0.018, 11.346], [0.004, 5.525, 11.365], [-0.001, 11.076, 11.354], [-0.0, 16.601, 11.356], [2.766, 2.746, 11.364], [2.768, 8.299, 11.378], [2.772, 13.846, 11.357], [2.766, 19.346, 11.371], [0.936, 3.688, 12.513], [0.924, 9.247, 12.511], [0.91, 14.739, 12.469], [0.929, 20.269, 12.508], [3.687, 4.576, 12.507], [3.696, 10.134, 12.517], [3.693, 15.675, 12.51], [3.677, 21.205, 12.473], [4.618, 1.823, 12.491], [4.607, 7.357, 12.525], [4.594, 12.907, 12.507], [4.616, 18.444, 12.505], [1.835, 0.919, 12.507], [1.843, 6.469, 12.526], [1.852, 12.009, 12.491], [1.854, 17.504, 12.503], [2.769, 2.74, 13.298], [2.767, 8.308, 13.281], [2.755, 13.84, 13.336], [2.775, 19.36, 13.374], [-0.007, -0.012, 13.335], [0.003, 5.514, 13.276], [0.001, 11.087, 13.287], [0.01, 16.586, 13.365], [0.928, 18.335, 14.991], [1.807, 15.342, 14.999], [1.251, 11.43, 15.197], [1.379, 8.147, 15.114], [1.429, 5.118, 15.089], [1.196, 2.126, 15.052], [1.818, 21.304, 14.984], [3.694, 17.581, 14.991], [4.575, 14.616, 14.99], [3.995, 11.665, 15.062], [4.182, 8.669, 15.096], [4.157, 5.628, 15.118], [3.98, 2.256, 15.214], [4.578, 20.574, 14.998], [2.78, 19.5, 17.018], [2.79, 16.378, 17.264], [2.765, 13.303, 17.007], [2.742, 10.047, 17.117], [2.762, 6.865, 17.157], [2.734, 3.776, 17.153], [2.778, 0.575, 17.143], [0.016, 19.511, 17.265], [0.022, 16.398, 17.021], [0.024, 13.177, 17.121], [-0.023, 9.986, 17.16], [-0.002, 6.903, 17.161], [-0.035, 3.722, 17.102], [-0.004, 0.466, 17.011], [1.383, 17.943, 19.102], [1.383, 14.783, 19.102], [1.383, 11.623, 19.102], [1.383, 8.463, 19.102], [1.383, 5.303, 19.102], [1.383, 2.143, 19.102], [1.383, 21.103, 19.102], [4.148, 17.943, 19.102], [4.148, 14.783, 19.102], [4.148, 11.623, 19.102], [4.148, 8.463, 19.102], [4.148, 5.303, 19.102], [4.148, 2.143, 19.102], [4.148, 21.103, 19.102], [2.766, 19.523, 21.14], [2.766, 16.363, 21.14], [2.766, 13.203, 21.14], [2.766, 10.043, 21.14], [2.766, 6.883, 21.14], [2.766, 3.723, 21.14], [2.766, 0.563, 21.14], [0.001, 19.523, 21.14], [0.001, 16.363, 21.14], [0.001, 13.203, 21.14], [0.001, 10.043, 21.14], [0.001, 6.883, 21.14], [0.001, 3.723, 21.14], [0.001, 0.563, 21.14]]}, "notes_on_the_results": {"warnings": ["To fit the cell, the film's area is enlarged by over 5%, and it's strained by over 7% in one direction, far more than a thick film would hold. The metal's surface energy is that strained film's. The comparison with measurements used unstrained ones, so it doesn't test this one.", "The work to part, the contact angle and any cap on the work of adhesion are the strained film's too. A thick film or a drop would shed the strain, and its values would need a less strained cell."]}, "run_times": ["search of a film's placings with PET-MAD (152 atoms): 126 s on 16 vCPUs (AMD EPYC).", "r²SCAN+rVV10 relaxation of a slab, 5 runs (56 to 152 atoms): 32 to 487 s each on 16 vCPUs (AMD EPYC, Intel Xeon).", "r²SCAN+rVV10 relaxation of a metal's crystal and slab, 2 runs (8 atoms): 37 to 70 s each on 16 vCPUs (Intel Xeon)."]}